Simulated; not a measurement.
{"formula": "KYbW2O8", "space_group": "C2/c", "property": "a calculation that gave no result", "of": "the optical frequencies, with the atoms that move in each", "method": {"name": "lattice dynamics at Γ, starting from the crystal as relaxed in optB86b-vdW", "program": "VASP 6.6.1", "in_general": "The harmonic frequencies at the zone centre of the primitive cell are calculated in the ground state's own method and magnetic order, for a metal or an insulator. They leave out the longitudinal shift, anharmonicity and the rest of the zone, so they can't show that a crystal is stable. Against 15 or more crystals' measurements, r²SCAN's and HSE06's highest frequency was typically 2 or 3% off, more if soft. Our DFT code gives the force constants, or VASP the forces on displaced atoms, from which our own scripts take them. The scripts impose the crystal's symmetry and the acoustic sum rule, and find the modes."}, "notes": ["Its times may leave out other runs that it had begun."], "structure": {"cell": {"a": 10.639, "b": 10.328, "c": 7.507, "beta": 130.7}, "sites": [["K", "4e", 0, 0.202, 0.25], ["Yb", "4e", 0, 0.7718, 0.25], ["W", "8f", 0.1977, 0.4997, 0.7349], ["O", "8f", 0.0233, 0.3907, 0.9705], ["O", "8f", 0.1239, 0.0832, 0.6868], ["O", "8f", 0.1921, 0.4246, 0.4465], ["O", "8f", 0.2232, 0.1593, 0.1243]], "relaxed_in": "optB86b-vdW", "starting_structure": "a calculated one from the Materials Project"}, "notes_on_the_results": {"notes": ["It was stopped before it finished."]}, "run_times": {"this_calculation": ["VASP, optB86b-vdW forces in one displaced cell for Γ phonons, unfinished (24 atoms, 294 k-points, spin-polarised): 4.0 h on 16 vCPUs (AMD EPYC)."]}}